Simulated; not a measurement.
{"formula": "CsMn(CN)3", "space_group": "Fm-3m", "property": "Bader charges", "method": {"name": "r²SCAN, with Bader's analysis of the density", "program": "our DFT code", "known_error": "In our tests on over 100 crystals, our DFT code's and VASP's mean charges of an element differed by 0.01 e in the median, and by about 0.3 e at most, in perchlorates, where our DFT code's match a calculation with all the electrons."}, "notes": ["Sites are numbered by element in the order of the structure's list, and are given only where an element's atoms differ by 0.05 e or more.", "A Bader charge is not an oxidation state: in a salt it's usually smaller, and in an alloy it also counts how the atoms share the space.", "Our own script averages the atoms' charges, and gives any maximum of the density on a bond between two like atoms of a non-metal or metalloid to those atoms.", "Electrons between the atoms, as in an electride, count as an atom's unless the density has a maximum there.", "The remaining notes are on the crystal's structure and ground state.", "Without a U, r²SCAN can turn an insulating salt or complex with moments into a metal.", "r²SCAN can give a metal moments that are too large, or that the real one lacks, and can choose the wrong order."], "values": {"mean_charges_e": {"Cs": 0.91, "Mn": 1.46, "C": 0.74, "N": -1.53}, "charges_of_unlike_sites_e": {"Mn1": 1.21, "Mn2": 1.7}, "mean_basin_volumes_Å3": {"Cs": 36.6, "Mn": 7.6, "C": 10.4, "N": 17.2}}, "structure": {"cell": {"a": 10.053}, "sites": [["Cs", "8c", 0.25, 0.25, 0.25], ["Mn", "4a", 0, 0, 0], ["Mn", "4b", 0.5, 0.5, 0.5], ["C", "24e", 0.1902, 0, 0], ["N", "24e", 0.3071, 0, 0]], "relaxed_in": "r²SCAN", "starting_structure": "a calculated one from the Materials Project"}, "ground_state": {"method": "r²SCAN", "program": "our DFT code", "energy_above_hull_meV_per_atom": 95, "magnetic_order": "ferromagnetic"}, "run_times": {"this_property": ["Our DFT code, r²SCAN single point with Bader charges (16 atoms, 7×7×7 k-mesh, spin-polarised): 33 s on 16 vCPUs (Intel Xeon)."]}}